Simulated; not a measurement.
{"formula": "CaPd2Al3", "space_group": "P6/mmm", "property": "surface energy and work function", "of": {"face": "(1 1 -2 0)", "terminations": ["half a plane of Al, with Al at 0.42 Å beneath it as cut", "half a plane of Al, with Ca3Pd2Al at 1.42 Å beneath it as cut"]}, "method": {"name": "r²SCAN on a slab", "program": "dft", "known_error": "In our r²SCAN tests, work functions were 0.2 eV too low on average and up to 0.7 (37 faces of 16 crystals), and five elements' mean surface energies within 21% of measurement; compounds' are untested."}, "notes": ["The surface stress is rough: in our test on one face of a metal, it went from 0.8 to 1.9 N/m with the mesh and the thickness.", "The cut leaves half of one plane on each side, and a face that ends in a whole plane can have very different values.", "The slab's two sides differ, so its energy and stress are their means, and any pair of numbers is in the order of the terminations.", "The slab is bare and stoichiometric. A learned potential (PET-OMat) chose its cut and starting positions, from which r²SCAN relaxed it, with its middle held. A reconstruction may have been missed, and no other thickness was tried."], "structure": {"cell": {"a": 9.363, "c": 4.236}, "sites": [["Ca", "1a", 0, 0, 0], ["Ca", "2d", "1/3", "2/3", 0.5], ["Pd", "6l", 0.1833, 0.3666, 0], ["Al", "3f", 0.5, 0, 0], ["Al", "6k", 0.3036, 0, 0.5]], "relaxed_in": "r²SCAN", "starting_structure": "a measured one from the Crystallography Open Database", "slab": {"atoms": 108, "thickness_A": 14.0, "surface_cell": {"a": 8.47, "b": 16.22, "gamma": 90.0}}}, "values": {"mean_surface_energy_J_per_m2": 1.37, "work_function_eV": [4.46, 3.75], "mean_tensile_surface_stress_averaged_over_directions_N_per_m": 1.2, "outer_atoms_move_out_from_slab_middle_A": [{"Al": -0.29}, {"Al": -0.24}]}, "ground_state": {"method": "r²SCAN", "program": "dft", "energy_above_hull_meV_per_atom": 0, "magnetic_order": "none"}, "notes_on_the_results": {"notes": ["The cut breaks 20.4 Ca–Al (3.27 to 3.54 Å), 11.6 Pd–Al (2.58 to 2.60 Å), 8.7 Al–Al (2.80 to 2.84 Å), 8.7 Ca–Pd (2.97 to 3.23 Å) and 2.9 Pd–Pd (2.97 Å) bonds per nm², for the two new faces together.", "Another cut of this face gives 1.33 J/m², as the mean of its two sides."]}, "run_times": {"this_property": ["The learned potential PET-OMat, first guess at the structure, which DFT may not use (18 atoms): 13 s on 4 vCPUs (AMD EPYC).", "The learned potential PET-OMat, screening and relaxations of candidate slabs, 4 runs (at most 112 atoms): from 33 s (1 face) to 2.9 min (9 faces) on 16 vCPUs, summing to 5.7 min.", "r²SCAN relaxation in a fixed cell, 5 runs (cell with vacuum): from 33 s (54 atoms, 16 k-points, 5 steps) to 2.6 min (108 atoms, 15 k-points, 5 steps) on 16 vCPUs (AMD EPYC), summing to 5.7 min.", "r²SCAN single point, 9 runs: from 14 s (18 atoms, 576 k-points) to 2.7 min (108 atoms, 28 k-points, cell with vacuum) on 16 vCPUs (AMD EPYC), summing to 9.4 min.", "Together these used 5.6 vCPU-hours.", "These runs were for 5 cuts of its faces together."]}}